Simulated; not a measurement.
{"what": "the Si 2p and O 1s XPS lines at a defect", "defect": "Si in place of C (an antisite)", "place": "0.2 Å into the amorphous SiO₂ from interface 1, 4H-SiC(1-100) under SiO₂", "stack": "SiO₂ on 4H-SiC(1-100)", "model": "The clean cell has 265 atoms and is 12.3 × 10.1 Å in the plane. It repeats 13 Å of 4H-SiC and 12 Å of amorphous SiO₂, with no vacuum. In the plane the 4H-SiC has r²SCAN's lattice constant (a = 3.078 Å). The film is one small, fully bonded network of about 2.2 g/cm³, which stands in for the glass. Interface 1 has seven Si–O, four C–Si and three C–O bonds to the film. Interface 2 has seven Si–O, five C–Si and two C–O bonds to the film. The cell is one of 48 networks that were annealed by switching bonds under a model of springs, with four H atoms on chosen sorts of site. The learned potential PET-MAD relaxed the lowest, and r²SCAN chose among eight for a low energy, a clean gap, a small field in the channel and a usual density. The cell was aged until 47 anneals and pushes with PET-MAD proposed nothing that r²SCAN put 0.01 eV lower. r²SCAN then relaxed its atoms and its period. A real interface has many local structures, and this is only one.", "method": "XPS binding energies by ΔSCF in VASP 6.6.1, with plane waves to 420 eV and PAW potentials, in the screened hybrid HSE06, the meta-GGA r²SCAN and the GGA PBEsol, each self-consistent. A binding energy is the total energy with one core electron taken from one atom, less the ground state's, with the atoms held. The valence electrons relax about the hole. The hole is spherical and has no spin, and the other core electrons are frozen, so there are no multiplets, spin–orbit splittings, satellites or widths. The structures were relaxed beforehand in our DFT code's HSE06. The runs have the one k-point (¼, ¼, ¼). The electron leaves the cell, and the hole's periodic images are removed by this study's own solution of Komsa and Pasquarello's model, with the layers' calculated optical permittivities. That leaves a lone hole at its nearest interface, with the thick layer on each side going on for ever, and with any layer of under 8.5 Å between them as it is. No layer has free carriers. The defect has the lowest form that a search found near its site, from starts that were built by rule or proposed by learned potentials. It's named as it was built, and its bonds show what it became. Only a few of the added and near atoms have a hole. Most near ones were picked for a bond to an added atom or for the largest change of their potential in our DFT code, so they aren't typical. Each charge has the spin that a search for lower electronic states found in our DFT code, and keeps it with the hole. Of the charges that stayed at the defect, those given are up to three that HSE06 has lowest as the Fermi level crosses the gap of 4H-SiC, with the one at its top, and the neutral one of a bare O vacancy. None under −4 was tried, and those over +4 only for some impurities and added protons. The defect's own images are removed by that model too, with static permittivities, and its cell is lined up with the clean stack at the far atoms. The PAW files are C, H, O and Si_GW. VASP's warning from BRMIX comes once, as a charged cell's run starts from neutral atoms' densities, and is harmless there. Where mixing didn't settle, a run went on by direct minimisation, and any error from FEXCP is that first try's.", "known_errors": "Against measurements, this study's HSE06 values (r²SCAN's at metals) were off on average by 0.32 eV (28.4%) in 55 shifts of atoms at interfaces or defects (with the right sign in 50 of the 51 of 0.3 eV or more), 0.33 eV (12.1%) in 16 shifts between layers (with the right sign in 16 of the 16 of 0.3 eV or more) and 0.42 eV (42% of a typical shift of 1 eV) in 38 lines counted from another element's or from a metal's Fermi level. Our marks are 25% with nine right signs in ten for each of the first two groups, and 0.5 eV for the third. By those, the first misses. Without GeO₂'s values, whose miss led us to change Ge's PAW file, the first group was 0.29 eV (26.6%) off, and the first misses. 49 more measured values have no calculated one. A measured peak's assignment to a bonding is itself often inferred, and some were measured on another shell, as Ga's and Ge's 3d. Of the shifts in the first two groups, Si's 36 were 0.20 eV (10.8%) off; O's 12 were 0.50 eV (32.1%) off. As a test of the frozen core, HSE06's shifts between gas molecules were set against all-electron ΔSCF in PySCF: Si 2p was, on average over 5 shifts, 0.26 eV (12%) too large; O 1s was, on average over 15 shifts, 0.02 eV (1%) off. In r²SCAN, a cell of twice the area moved six shifts in three clean stacks by up to 0.04 eV (4% of a shift of 1 eV), and a 4 × 4 mesh of k-points by up to 0.01. A shift between two layers includes this model's interface dipole. Its error can only be judged from the band offsets, which have the functional's own error too. Over this study's defects the size checks average 0.02, 0.03 and 0.07 eV at charges 0, ±1 and ±2 (about 9, 3 and 6% of the initial-state changes), though far-reaching forms have none. At ±3 and ±4, where few have one, the correction for the defect's images averages 0.4 eV (25%). No higher charge has one, so those are the least sure. ", "notes": ["An unpaired electron splits the lines of the atoms that it lies on, and the values are of the mean.", "No value is given where it wasn't run, as r²SCAN's hole had drawn electrons into an empty level. That is so in HSE06 for Si266 in charge +1.", "No value is given where the hole pulls an empty level under the filled ones, and draws electrons into it, which sudden photoemission need not do. That is so in r²SCAN and PBEsol for Si266 in charge +1, Si141 in charge +1 and O200 in charge +1.", "No value is given where a run didn't converge or gave no result. That is so in HSE06 for Si141 in charge +1 and O200 in charge +1."], "conventions": "A shift is positive where the binding energy is higher, and counts from a layer's mean line in the clean stack: Si 2p from that of the 4H-SiC and O 1s from that of the amorphous SiO₂. A mean line is that of the layer's regular inner atoms, with their mean initial state and the mean screening of up to three of them. A shift's initial-state part is that of the core's Kohn–Sham level in the ground state, and its final-state part is the rest, which comes from how the hole is screened. Each binding energy is calculated as a difference from the same line in a gas, and put on an absolute scale by the measured Si 2p at 107.3 eV in SiH₄ (as given in Ozaki, arXiv:1607.05544, 2016) and O 1s at 539.9 eV in H₂O (as given in Huang, J. Chem. Theory Comput., 20, 7990, 2024). A shift uses no measured value. The valence edge of 4H-SiC is its bulk's, at the layer's middle in the clean stack, in each functional's own bands, and a crystal's includes spin–orbit coupling. Its distance from this cell's last filled level is our DFT code's, with r²SCAN's for PBEsol. A measurement from the Fermi level is higher by that level's height over the edge. An IAO charge is an atom's charge in our DFT code's intrinsic atomic orbitals, in HSE06, without the hole. Atoms keep their numbers in the clean stack. A depth counts from the plane that divides two layers, which an interface's own atoms can lie on either side of. Both interfaces are 4H-SiC(1-100) under SiO₂. Added atoms follow the last. A change is an atom's binding energy with the defect, less its own in the clean stack. Places in Å count from the defect's centre, with z across the layers. A size check is what a cell of twice the area, relaxed again, would add to a line's initial-state part, going by the potential at that atom in our DFT code's HSE06. The values don't include it.", "mean_lines_of_the_clean_stack": [{"line": "Si 2p", "layer": "4H-SiC", "inner_atoms": 40, "of_which_a_hole_counts_in_the_mean": 1, "shift_eV": "the zero", "Si 2p binding energy from the valence edge of 4H-SiC, eV": {"HSE06": 99.23, "r²SCAN": 99.6, "PBEsol": 99.8}, "standard_deviation_of_their_initial_state_shifts_in_PBEsol_eV": 0.05, "slope_of_the_layer's_initial_state_shifts_along_z_in_PBEsol_eV_per_nm": 0.02, "part of the line that is screening by the other layers, in the continuum model, eV": 0.04}, {"line": "Si 2p", "layer": "amorphous SiO₂", "inner_atoms": 17, "of_which_a_hole_counts_in_the_mean": 3, "shift_eV": {"HSE06": 2.61, "r²SCAN": 2.68, "PBEsol": 2.49}, "Si 2p binding energy from the valence edge of 4H-SiC, eV": {"HSE06": 101.84, "r²SCAN": 102.28, "PBEsol": 102.3}, "standard_deviation_of_their_initial_state_shifts_in_PBEsol_eV": 0.27, "slope_of_the_layer's_initial_state_shifts_along_z_in_PBEsol_eV_per_nm": 0.3, "part of the line that is screening by the other layers, in the continuum model, eV": -0.21}, {"line": "O 1s", "layer": "amorphous SiO₂", "inner_atoms": 36, "of_which_a_hole_counts_in_the_mean": 3, "shift_eV": "the zero", "O 1s binding energy from the valence edge of 4H-SiC, eV": {"HSE06": 530.67, "r²SCAN": 531.18, "PBEsol": 531.44}, "standard_deviation_of_their_initial_state_shifts_in_PBEsol_eV": 0.18, "slope_of_the_layer's_initial_state_shifts_along_z_in_PBEsol_eV_per_nm": 0.3, "part of the line that is screening by the other layers, in the continuum model, eV": -0.16}], "the_same_atoms_in_the_clean_stack": [{"atom": "Si141", "place": "1.3 Å into the 4H-SiC from interface 1", "bonds_angstrom": {"C124": 1.817, "C156": 1.874, "C155": 1.878, "C143": 1.893}, "iao_charge": 1.06, "Si 2p shift, eV": {"HSE06": -0.15, "r²SCAN": -0.15, "PBEsol": -0.14}, "parts_of_PBEsol's_shift_eV": {"initial_state": -0.26, "final_state": 0.12}}, {"atom": "O200", "place": "1.0 Å into the amorphous SiO₂ from interface 1", "bonds_angstrom": {"C155": 1.456, "Si180": 1.669}, "bond_angles_degrees": [119], "iao_charge": -0.66, "O 1s shift, eV": {"HSE06": -0.56, "r²SCAN": -0.59, "PBEsol": -0.55}, "parts_of_PBEsol's_shift_eV": {"initial_state": 0.45, "final_state": -1.0}}], "with_the_defect": [{"charge": "+1", "net_spin_moment_mu_B": 1, "hirshfeld_spins_in_dft's_HSE06": {"Si141": 0.14, "Si266": 0.28}, "Fermi levels at which our DFT code's HSE06 has it lowest of the charges that stayed at the defect, in eV over the valence edge of 4H-SiC where that layer comes nearest, in a gap of 3.13 eV": [0.0, 0.49], "place": "0.3 Å into the amorphous SiO₂ from interface 1", "new_bonds_angstrom": {"Si137–Si266": 2.33, "Si141–Si266": 2.37, "Si153–Si266": 2.23, "O200–Si266": 1.62}, "atoms_with_a_hole": [{"atom": "Si266", "which": "added", "place": "0.3 Å into the amorphous SiO₂ from interface 1", "bonds_angstrom": {"O200": 1.616, "Si153": 2.234, "Si137": 2.326, "Si141": 2.372}, "iao_charge": 0.54, "size_check_eV": -0.04}, {"atom": "Si141", "which": "bonded to the added Si", "place": "1.3 Å into the 4H-SiC from interface 1", "bonds_angstrom": {"C124": 1.809, "C143": 1.845, "C156": 1.861, "Si266": 2.372}, "iao_charge": 0.87, "size_check_eV": 0.01}, {"atom": "O200", "which": "bonded to the added Si", "place": "1.6 Å into the amorphous SiO₂ from interface 1", "bonds_angstrom": {"Si266": 1.616, "Si180": 1.661}, "bond_angles_degrees": [118], "iao_charge": -0.86, "size_check_eV": -0.04}], "near_atoms_angstrom": {"Si266": [0.0, 0.0, 0.0], "O200": [0.84, 0.51, 1.29], "Si153": [0.01, -2.2, -0.38], "Si137": [-1.72, 0.83, -1.33], "Si141": [1.6, 0.77, -1.58], "Si180": [2.45, 0.83, 1.07], "C156": [2.99, 0.09, -0.54], "O257": [0.24, -2.99, 1.0], "C160": [-3.17, 0.05, -0.45], "C140": [-1.58, -2.52, -1.29], "C147": [1.54, -2.55, -1.38], "O249": [0.02, 3.18, 0.94], "H161": [-3.24, 0.46, 0.56], "C143": [1.5, 2.61, -1.44], "C138": [-1.63, 2.67, -1.27], "C123": [-1.58, 0.08, -3.06], "C124": [1.5, 0.03, -3.22]}, "PBEsol's initial-state changes of the near atoms' lines, with no hole, eV": {"O200 1s": 0.39, "Si153 2p": 0.26, "Si137 2p": 0.63, "Si141 2p": 0.64, "Si180 2p": 0.59, "C156 1s": 0.82, "O257 1s": 0.27, "C160 1s": 0.81, "C140 1s": 0.44, "C147 1s": 0.51, "O249 1s": 0.58, "C143 1s": 0.52, "C138 1s": 0.49, "C123 1s": 0.64, "C124 1s": 0.7}}, {"charge": "0", "net_spin_moment_mu_B": 0, "Fermi levels at which our DFT code's HSE06 has it lowest of the charges that stayed at the defect, in eV over the valence edge of 4H-SiC where that layer comes nearest, in a gap of 3.13 eV": [0.5, 3.13], "place": "0.2 Å into the amorphous SiO₂ from interface 1", "new_bonds_angstrom": {"Si137–Si266": 2.25, "Si141–Si266": 2.25, "Si153–Si266": 2.23, "O200–Si266": 1.65}, "atoms_with_a_hole": [{"atom": "Si266", "which": "added", "place": "0.2 Å into the amorphous SiO₂ from interface 1", "bonds_angstrom": {"O200": 1.645, "Si153": 2.225, "Si137": 2.246, "Si141": 2.254}, "iao_charge": 0.37, "Si 2p shift, eV": {"HSE06": -1.17, "r²SCAN": -1.2, "PBEsol": -1.07}, "parts_of_PBEsol's_shift_eV": {"initial_state": -1.07, "final_state": 0.0}, "size_check_eV": 0.01}, {"atom": "Si141", "which": "bonded to the added Si", "place": "1.3 Å into the 4H-SiC from interface 1", "bonds_angstrom": {"C124": 1.833, "C156": 1.876, "C143": 1.884, "Si266": 2.254}, "iao_charge": 0.76, "Si 2p shift, eV": {"HSE06": -0.71, "r²SCAN": -0.72, "PBEsol": -0.64}, "parts_of_PBEsol's_shift_eV": {"initial_state": -0.61, "final_state": -0.03}, "change_eV": {"HSE06": -0.56, "r²SCAN": -0.56, "PBEsol": -0.5}, "parts_of_PBEsol's_change_eV": {"initial_state": -0.35, "final_state": -0.15}, "size_check_eV": 0.02}, {"atom": "O200", "which": "bonded to the added Si", "place": "1.6 Å into the amorphous SiO₂ from interface 1", "bonds_angstrom": {"Si266": 1.645, "Si180": 1.649}, "bond_angles_degrees": [116], "iao_charge": -0.88, "O 1s shift, eV": {"HSE06": -0.87, "r²SCAN": -0.88, "PBEsol": -0.9}, "parts_of_PBEsol's_shift_eV": {"initial_state": 0.03, "final_state": -0.93}, "change_eV": {"HSE06": -0.31, "r²SCAN": -0.29, "PBEsol": -0.35}, "parts_of_PBEsol's_change_eV": {"initial_state": -0.42, "final_state": 0.07}, "size_check_eV": 0.0}], "near_atoms_angstrom": {"Si266": [0.0, 0.0, 0.0], "O200": [0.84, 0.44, 1.34], "Si153": [0.02, -2.2, -0.35], "Si137": [-1.75, 0.76, -1.19], "Si141": [1.55, 0.67, -1.49], "Si180": [2.44, 0.76, 1.11], "C156": [3.01, 0.04, -0.5], "O257": [0.24, -3.0, 1.03], "C140": [-1.59, -2.57, -1.24], "C160": [-3.25, 0.01, -0.41], "C143": [1.5, 2.56, -1.4], "O249": [0.02, 3.13, 0.99], "C147": [1.54, -2.61, -1.34], "C138": [-1.66, 2.63, -1.22], "C123": [-1.59, 0.03, -2.98], "H161": [-3.31, 0.4, 0.61], "C124": [1.51, -0.02, -3.19]}, "PBEsol's initial-state changes of the near atoms' lines, with no hole, eV": {"O200 1s": -0.42, "Si153 2p": -0.35, "Si137 2p": -0.23, "Si141 2p": -0.35, "Si180 2p": -0.05, "C156 1s": 0.0, "O257 1s": -0.17, "C140 1s": -0.03, "C160 1s": -0.12, "C143 1s": -0.09, "O249 1s": 0.13, "C147 1s": -0.06, "C138 1s": -0.06, "C123 1s": 0.17, "C124 1s": 0.06}}], "agreement_of_the_functionals_on_the_changes": {"margin": 0.1, "all methods": {"on_each_atom's_sign": {"agree": 2, "disagree": 0}, "on_each_pair's_order": {"agree": 1, "disagree": 0}}, "r²SCAN against HSE06": {"on_each_atom's_sign": {"agree": 2, "disagree": 0}, "on_each_pair's_order": {"agree": 1, "disagree": 0}, "mean_difference": 0.01, "mean_absolute_difference_as_percent_of_the_mean_size": 2.3, "mean_absolute_difference_in_changes_between_atoms_as_percent_of_their_mean_size": 8.0}, "PBEsol against HSE06": {"on_each_atom's_sign": {"agree": 2, "disagree": 0}, "on_each_pair's_order": {"agree": 1, "disagree": 0}, "mean_difference": 0.01, "mean_absolute_difference_as_percent_of_the_mean_size": 11.5, "mean_absolute_difference_in_changes_between_atoms_as_percent_of_their_mean_size": 40.0}}, "median minutes for one hole on 32 CPUs, with each functional starting from the last one's orbitals": {"PBEsol": 2.6, "r²SCAN": 3.3, "HSE06": 17.2}, "run_times": ["single points of the ground state in VASP, in PBEsol, then r²SCAN, then HSE06, 3 runs (265 atoms): 2,095 to 2,522 s each on 32 vCPUs (AMD EPYC, Intel Xeon).", "single points with a core hole in VASP, in PBEsol, then r²SCAN, then HSE06, 14 runs (265 atoms): 1,045 to 14,217 s each on 32 vCPUs (AMD EPYC, Intel Xeon).", "single points with a core hole in VASP, in PBEsol, then r²SCAN (265 atoms): 1,565 s on 32 vCPUs (AMD EPYC)."]}